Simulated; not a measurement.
{"fragment": "Ni(CH2CHCH2)2", "formula": "NiC6H10", "face": "NiAl(110)", "about": "Part of a network of reactions for the thermal atomic layer deposition of NiAl on itself. The slab was cut from the crystal at rev-vdW-DF2's lattice (a = 2.881 Å), and is 6.2 Å thick, with its lowest 50% of atoms held and Al and Ni outermost. In rev-vdW-DF2 it had the lowest surface energy of 8 endings of 5 low-index faces that aren't polar, each in its smallest cell, at chemical potentials midway between those of the film's equilibria with its two neighbouring solids. In rev-vdW-DF2's tests of this slab with Cl, CO and an adatom, a finer k-mesh than the energies' moved an energy of adsorption by up to 0.02 eV (1.2%), a wider cell (where the site was the same) by 0.01 eV (1.1%), and more held layers by 0.04 eV (2.9%), where the percentages are of those energies' mean size.", "method": "Plane-wave PAW DFT. rev-vdW-DF2 made the structures and vibrations, from starts that learned potentials proposed, and r²SCAN+rVV10, optB88-vdW and RPBE are single points on those structures. optB88-vdW is close kin to rev-vdW-DF2, so their agreement shows little, and RPBE has no dispersion, so it binds large fragments too weakly. A star marks what is adsorbed. Each fragment is alone in its cell on a clean face, where a film that grows is crowded and rough. Energies are electronic, with no zero-point energy unless they say so. The slab is Al32Ni32, with its lowest 32 atoms held, in a cell of 0.94 nm² by 25 Å, with a dipole correction. Its k-mesh is 2×2 shifted for structures and 3×3 for energies, which are extrapolated from a Gaussian smearing of 0.2 eV. Each energy had a search for lower electronic states. rev-vdW-DF2's also tested for a magnet, and the other methods have spin only where it found one. Free molecules and solids were relaxed in rev-vdW-DF2 too, in cells and meshes of their own, and each method has one cutoff for them and the slab. Atoms count as bonded within 1.22 times the sum of their covalent radii plus 0.1 Å, and hollows of different stacking aren't told apart. Wavenumbers are with the slab held still, so by the reduced mass the stretch of a bond to one of its atoms is too low, by up to about half where that atom is much the lighter.", "search": "The learned potential PET-MAD relaxed 64 starts, which were made by bringing the free molecule down onto the face, and as that could put its centre on the slab, 48 more that were docked. It then tried 32 changes to the lowest. Another learned potential relaxed 96 more starts. DFT relaxed 5 of the proposed structures.", "known_errors": ["Against 9 binding energies of H, O and small molecules on Ru, Rh and Ir, derived from measurements, the mean absolute error was 0.33 eV (29% of the mean size) in rev-vdW-DF2, 0.49 (43%) in r²SCAN+rVV10, 0.33 (29%) in optB88-vdW and 0.29 (25%) in RPBE. In rev-vdW-DF2, all of them were too strong. RPBE's error is mostly that of NH₃ and two alkanes, which it binds too weakly or not at all. In rev-vdW-DF2, 7 differences between them of over 0.2 eV (0.61 on average) were 25% off, and 100% had the right sign. So rev-vdW-DF2 missed our pass mark (0.2 eV and 25%, with differences under 50% off and 85% right in sign). Trends between faces are barely tested. No measured case had a halogen, a precursor or a large ligand, or was on Mo or a compound.", "In all 26 whole reactions that were checked against tabulated enthalpies (of metal halides, carbonyls and RuO₄), all four methods put the way from the gaseous precursor to the film too far uphill, by a mean 1.6 to 1.9 eV a molecule (47% to 57% of the mean size). Their spread doesn't show this error, and how it's shared among the steps is unknown.", "A random 75 early fragments were searched again, about three times as hard and from another seed. In rev-vdW-DF2 that found a state over 0.1 eV lower (3% of a mean formation energy) in 6 of them, by at most 0.8 eV. The larger ones among them had had about 50 to 65 starts on PET-MAD, where later ones have 112."], "adsorption_energy_eV": {"reaction": "Ni(CH2CHCH2)2(g) → Ni(CH2CHCH2)2*", "rev-vdW-DF2": -0.97, "r²SCAN+rVV10": -1.1, "optB88-vdW": -0.99, "RPBE": 0.56, "range": "1.66 eV, 183% of their mean size (0.13 eV without RPBE)", "signs": "differ, but only by RPBE's"}, "formation_energy_eV": {"reaction": "Ni(solid) + 6 CH4(g) → Ni(CH2CHCH2)2* + 7 H2(g)", "rev-vdW-DF2": 6.35, "r²SCAN+rVV10": 6.97, "optB88-vdW": 6.27, "RPBE": 8.32, "range": "2.05 eV, 29% of their mean size (0.70 eV without RPBE)", "signs": "agree"}, "desorption": {"about": "Whole, by detailed balance with an ideal gas, assuming that every collision sticks with no barrier, on 15 sites a nm². It may react sooner. The adsorbate's atoms vibrate harmonically on a rigid slab, with imaginary modes and those under 50 cm⁻¹ raised to that, which understates the entropy of what is loosely bound.", "°C": [200, 300, 400], "rev-vdW-DF2_zero_point_change_on_adsorbing_eV": -0.04, "free_energy_of_adsorption_at_10_Pa_eV": {"rev-vdW-DF2": [0.37, 0.65, 0.92], "r²SCAN+rVV10": [0.24, 0.52, 0.79], "optB88-vdW": [0.34, 0.62, 0.9]}, "log10_rate_constant_per_s": {"rev-vdW-DF2": [7.8, 9.5, 10.7], "r²SCAN+rVV10": [6.4, 8.3, 9.7], "optB88-vdW": [7.5, 9.3, 10.5], "range": [1.4, 1.2, 1.0]}, "unbound_at_this_structure_or_too_weakly_bound_for_a_rate_in": ["RPBE"]}, "in_rev-vdW-DF2": {"bonded": "Ni to 2 Al and 2 Ni; C to 1 Al (×2)", "bonds_to_the_slab_Å": {"Ni1–Ni(s)": [2.42, 2.54], "Ni1–Al(s)": [2.5, 2.58], "C7–Al(s)": [2.1], "C10–Al(s)": [2.31]}, "own_bonds_Å": {"Ni1–C2": 2.08, "Ni1–C5": 2.17, "C2–C5": 1.4, "C5–C7": 1.5, "Ni1–C10": 2.29, "Ni1–C13": 2.0, "C10–C13": 1.45, "Ni1–C15": 2.17, "C13–C15": 1.4}, "bader_charge_e": -1.3, "bader_charges_e": {"Ni1": -0.03, "C2": -0.14, "C5": -0.08, "C7": -0.59, "C10": -0.43, "C13": -0.09, "C15": -0.13}, "work_function_eV": {"clean": 4.89, "with_it": 4.15}, "d_band_centre_of_the_bonded_atoms_when_clean_eV": -1.53, "largest_move_of_a_slab_atom_Å": 0.34, "wavenumbers_cm-1": "77 83 90 130 136 152 171 217 235 252 293 303 346 389 425 455 505 516 652 697 706 825 854 871 883 926 932 954 979 1037 1069 1150 1170 1217 1225 1325 1358 1374 1411 1478 1483 2647 2887 2912 2990 2997 3025 3039 3049 3097 3120", "poses_and_their_eV_above_it_on_the_structures_mesh": [["Ni to 2 Al and 2 Ni; C to 1 Al (×2)", 0.0], ["Ni to 2 Al and 2 Ni; C to 1 Al and 1 Ni", 0.04], ["Ni to 2 Al and 2 Ni; C to 1 Al and 1 Ni; C to 1 Al", 0.05], ["Ni to 2 Al and 2 Ni; C to 1 Al and 1 Ni", 0.05], ["Ni to 2 Al and 2 Ni; C to 1 Al (×2)", 0.08]], "structure_Å": "Ni1 0.00 0.00 1.77; C2 0.60 -1.63 2.92; H3 1.37 -2.29 2.50; H4 0.88 -1.16 3.86; C5 -0.73 -1.87 2.58; H6 -1.52 -1.43 3.21; C7 -1.13 -3.09 1.80; H8 -0.82 -4.01 2.34; H9 -2.26 -3.16 1.79; C10 -1.54 1.46 2.63; H11 -2.50 1.10 2.99; H12 -1.58 2.53 2.34; C13 -0.37 1.09 3.40; H14 -0.52 0.43 4.26; C15 0.92 1.49 3.05; H16 1.09 2.37 2.44; H17 1.78 1.15 3.64; Al(s) 1.60 -0.94 0.10; Al(s) -1.69 1.32 0.33; Ni(s) -0.93 -0.94 -0.25; Ni(s) 0.81 1.43 -0.17; Al(s) -0.02 -3.40 0.04"}, "run_times": ["a search for a fragment's poses with the learned potential PET-MAD (81 atoms): 449 s on 16 vCPUs (AMD EPYC).", "relaxations with a learned potential, and not DFT (81 atoms): 15 s on one shared H100.", "rev-vdW-DF2 relaxation of a slab, 6 runs (64 to 81 atoms): 23 to 178 s each on 16 vCPUs (AMD EPYC).", "rev-vdW-DF2 single point on a slab, with a search for lower electronic states, 4 runs (64 to 81 atoms): 12 to 211 s each on 16 vCPUs (AMD EPYC).", "r²SCAN+rVV10 single point on a slab, with a search for lower electronic states, 2 runs (64 to 81 atoms): 68 to 128 s each on 16 vCPUs (AMD EPYC).", "optB88-vdW single point on a slab, with a search for lower electronic states, 2 runs (64 to 81 atoms): 25 to 46 s each on 16 vCPUs (AMD EPYC).", "RPBE single point on a slab, with a search for lower electronic states, 2 runs (64 to 81 atoms): 17 to 28 s each on 16 vCPUs (AMD EPYC).", "rev-vdW-DF2 force constants of an adsorbate by finite differences in the DFT code, 3 runs (81 atoms): 463 to 491 s each on 16 vCPUs (AMD EPYC)."]}